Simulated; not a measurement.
{"material": "amorphous As₂₆Ge₂₁Te₄₃Se₁₀", "nominal_atomic_percent": {"As": 26.0, "Ge": 21.0, "Se": 10.0, "Te": 43.0}, "how_its_cells_were_made": "A learned potential (a NEP) cooled 6 melts of about 100 atoms (starting temperature 1200 K) at 0.7 K/ps, under 0.3 GPa, and another, PET-MAD, annealed them. VASP, in r²SCAN+rVV10 without spin, then relaxed each glass's atoms and volume at 0 K. The melts were cooled under a load, which was chosen to bring six trial glasses near their measured densities. So fast a quench leaves more disorder than a real glass has, and the composition may really crystallise or unmix.", "cell": "Number 2 of 6. One cell's values scatter about the glass's.", "atoms_in_the_cell": {"As": 26, "Ge": 21, "Se": 10, "Te": 43}, "structure": {"method": "A learned potential's quench, last relaxed in r²SCAN+rVV10 by our DFT code.", "cubic_cell_side_angstrom": 14.589, "positions_angstrom": {"As": [[12.12, 12.08, 5.24], [11.48, 14.05, 6.71], [7.43, 4.99, 8.39], [1.08, 3.14, 0.15], [5.67, 4.65, 6.6], [7.18, 11.7, 14.44], [11.17, 1.03, 4.75], [4.58, 10.71, 4.03], [11.54, 8.68, 4.33], [12.85, 7.46, 6.05], [5.68, 8.56, 1.58], [3.06, 8.4, 11.37], [6.8, 9.61, 3.51], [6.88, 1.54, 0.94], [9.22, 13.14, 14.02], [13.36, 9.53, 7.3], [11.38, 6.84, 13.54], [2.28, 13.14, 2.65], [5.09, 12.83, 5.4], [5.17, 7.97, 9.96], [8.23, 10.95, 2.01], [2.87, 6.07, 7.17], [6.38, 3.47, 14.09], [2.69, 8.45, 6.31], [6.06, 5.64, 10.41], [13.12, 14.53, 10.2]], "Ge": [[13.72, 9.72, 0.12], [5.09, 0.9, 7.47], [4.48, 2.12, 13.25], [9.57, 14.1, 1.74], [6.27, 11.74, 9.42], [14.51, 10.64, 11.3], [0.69, 2.4, 12.38], [1.74, 1.58, 5.57], [8.21, 0.61, 8.79], [4.92, 8.64, 7.47], [1.0, 8.85, 8.06], [12.28, 3.25, 5.03], [12.3, 8.5, 9.28], [9.13, 1.84, 5.98], [7.87, 0.5, 13.55], [9.54, 7.19, 9.72], [13.66, 12.94, 1.33], [1.25, 5.17, 5.49], [11.35, 2.98, 13.06], [6.03, 9.98, 11.19], [13.81, 2.05, 1.42]], "Se": [[6.47, 10.52, 7.33], [11.63, 6.19, 9.17], [8.2, 7.22, 7.79], [0.81, 10.92, 13.47], [14.3, 10.63, 2.24], [10.61, 4.77, 14.52], [4.08, 10.32, 12.5], [10.24, 9.45, 10.01], [8.07, 14.32, 6.58], [6.4, 2.11, 9.22]], "Te": [[0.85, 14.55, 11.36], [4.33, 13.48, 9.3], [5.11, 4.62, 1.5], [12.34, 12.08, 10.86], [10.23, 8.43, 0.74], [13.8, 8.14, 11.33], [12.31, 0.83, 14.21], [2.32, 3.63, 3.74], [2.89, 1.35, 0.6], [4.14, 11.55, 1.65], [10.18, 10.41, 5.83], [14.25, 3.48, 6.78], [13.95, 14.29, 7.66], [11.39, 12.36, 2.65], [9.26, 2.14, 1.91], [13.78, 7.09, 0.18], [3.97, 0.15, 3.95], [1.23, 6.51, 9.24], [11.38, 10.47, 13.81], [3.21, 6.41, 13.2], [0.28, 7.36, 4.37], [2.93, 2.43, 7.84], [7.9, 9.58, 12.99], [5.98, 7.09, 5.5], [7.14, 3.23, 4.85], [1.35, 11.61, 4.59], [10.2, 2.23, 8.41], [3.78, 7.34, 2.95], [1.75, 10.92, 9.47], [10.52, 5.0, 5.95], [7.19, 6.43, 1.15], [8.22, 6.18, 11.74], [7.59, 13.18, 3.16], [14.3, 0.25, 3.26], [2.92, 12.48, 6.83], [9.15, 2.12, 11.88], [5.63, 14.51, 12.36], [12.58, 4.05, 2.59], [9.88, 6.66, 3.85], [13.26, 3.81, 11.4], [8.49, 12.97, 10.18], [3.01, 3.29, 11.41], [2.31, 8.02, 0.67]]}}, "density": {"method": "The volume that VASP's r²SCAN+rVV10 gave after the learned potential's quench.", "known_error": "It was about 4% under the measured density in 32 chalcogenide glasses and films.", "g_per_cm3": 5.21}, "thermal_conductivity": {"method": "Calculated by the harmonic theory of Allen and Feldman, in r²SCAN+rVV10 without spin, by our plane-wave PAW DFT code. That relaxed the cell's atoms again at its volume, to 0.003 eV/Å, and found its force constants by perturbation theory, at 300 eV and Γ. They were interpolated to 4×4×4 wavevectors, with the long-ranged forces of the Born charges. A mode's diffusivity sums its couplings to the others by the heat flux, and we gave that sum's delta function a Gaussian's standard deviation of 0.33 meV, which is four spacings of the lower half of the modes. The modes have Bose–Einstein statistics, and the structure is frozen at every temperature. Anharmonicity, the long free paths of sound waves, any electrons' heat and a film's interfaces are left out.", "known_error": "It usually reads low, and it failed its check on changes. For about 35 chalcogenide glasses and films at room temperature, it gave a median of about 0.75 of the measured value, and 0.6 to 1.15 for eight in ten. Most bulk selenides read about 0.7, as did Ge₂Sb₂Te₅, the best-measured film, while one laboratory's films and two Te-rich glasses mostly read high. It followed the changes among bulk Ge–Ga–Se glasses, but among like tellurides it did worse than assuming none. Other temperatures are unchecked, and many such glasses soften or crystallise below 600 K.", "at_300_k_w_per_m_k": 0.145, "along_x_y_and_z_at_300_k_w_per_m_k": [0.156, 0.144, 0.134], "by_temperature_w_per_m_k": {"100 K": 0.134, "150 K": 0.14, "200 K": 0.143, "250 K": 0.144, "300 K": 0.145, "400 K": 0.145, "500 K": 0.146, "600 K": 0.146}}, "dielectric_response": {"method": "Perturbation theory in r²SCAN+rVV10 by our DFT code, on one shifted k-point, with the ions' part from the harmonic modes at Γ. One soft mode can dominate that part in a cell.", "known_error": "These weren't checked against measurements, and defect levels in a quenched cell's gap can inflate them. In 99 chalcogenide cells the electronic constant was a median 6% above that of a method in VASP, and the static one 9%. In this cell, the program warned that the k-points may be too few for this response.", "electronic_dielectric_constant": 14.7, "static_dielectric_constant": 20.4, "mean_born_charges_e": {"As": 0.56, "Ge": 2.06, "Se": -1.78, "Te": -0.94}}, "run_times": ["r²SCAN+rVV10 relaxation, perturbation theory with a field and Allen–Feldman sums in our DFT code (100 atoms): 1,105 s on 16 vCPUs (AMD EPYC)."]}